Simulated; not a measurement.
{"formula": "MnAsO4·H2O", "space_group": "C2/c", "property": "electronic permittivity and Born charges", "method": {"name": "HSE06 perturbation theory, with the ions held, on the structure from r²SCAN+U (U = 1.7 eV on Mn), in its magnetic order", "program": "dft", "known_error": "In our tests of HSE06 on 15 magnetic insulators, beside four in which it gave no value or didn't finish, the electronic permittivity was typically 6% from the measured one, and no crystal's mean error was much over 10%, except in two compounds of Eu, whose values were 20 and 51% too high, but no tested crystal was molecular or hydrogen-bonded."}, "notes": ["The indices and the reflectance, at normal incidence, hold well below the gap and above the vibrations, and the polarisability is by Clausius and Mossotti's relation. A single permittivity is a mean over directions, and the single index and the reflectance follow from the mean electronic permittivity. The principal indices are listed lowest first, and the birefringence is their spread.", "Tensors have x along a and y in the plane of a and b, and a Born tensor is that of the atom at its site's listed position, with a row for each direction of the field. An element's sites are numbered in the structure's order.", "The structure's stability wasn't tested in HSE06.", "The remaining notes are on the crystal's structure and ground state.", "In our tests on oxides, the gap in r²SCAN with a U missed measured ones by 0.5 eV on average, and was about as often too wide as too narrow.", "r²SCAN+U can choose the wrong magnetic order, or give one to a crystal that really has none."], "structure": {"cell": {"a": 6.995, "b": 7.906, "c": 7.485, "beta": 111.78}, "sites": [["Mn", "4c", 0.25, 0.25, 0], ["H", "8f", 0.0827, 0.0324, 0.7004], ["As", "4e", 0, 0.4303, 0.25], ["O", "4e", 0, 0.8932, 0.25], ["O", "8f", 0.0278, 0.3089, 0.077], ["O", "8f", 0.2154, 0.4505, 0.8462]], "relaxed_in": "r²SCAN+U (U = 1.7 eV on Mn)", "starting_structure": "a calculated one from the Materials Project"}, "values": {"electronic_permittivity": 3.31, "refractive_index": 1.82, "principal_refractive_indices": [1.715, 1.836, 1.904], "birefringence": 0.188, "reflectance_below_the_gap": 0.085, "electronic_polarisability_Å3_per_formula_unit": 9.99, "electronic_permittivity_tensor": [[3.44, 0, -0.3], [0, 3.37, 0], [-0.3, 0, 3.13]], "born_charges_e": [{"site": "Mn", "mean": 3.49, "tensor": [[3.55, -0.83, 0.02], [-0.93, 3.73, -0.38], [-0.95, -0.42, 3.18]]}, {"site": "H", "mean": 0.68, "tensor": [[1.14, -0.43, -0.21], [-0.45, 0.5, 0.13], [-0.2, 0.09, 0.39]]}, {"site": "As", "mean": 4.07, "tensor": [[3.95, 0, -1.29], [0, 4.14, 0], [0.39, 0, 4.14]]}, {"site": "O1", "mean": -1.33, "tensor": [[-1.64, 0, -0.06], [0, -1.04, 0], [-0.1, 0, -1.3]]}, {"site": "O2", "mean": -1.92, "tensor": [[-2.37, 0.82, 1.07], [0.84, -1.64, -0.69], [0.82, -0.54, -1.75]]}, {"site": "O3", "mean": -1.88, "tensor": [[-1.7, 0.29, -0.2], [0.26, -2.28, 0.91], [-0.29, 0.93, -1.66]]}]}, "ground_state": {"method": "r²SCAN+U", "program": "dft", "energy_above_hull_meV_per_atom": 0, "magnetic_order": "antiferromagnetic"}, "run_times": {"this_property": ["HSE06 single point (36 atoms, 16 k-points, spin-polarised): 5.8 min on 16 vCPUs (AMD EPYC).", "HSE06 DFPT permittivity and Born charges with their ground state (36 atoms, 16 k-points, further k-points of its own for the field's response, spin-polarised): 8.8 min on 32 vCPUs (AMD EPYC).", "Together these used 6.2 vCPU-hours."]}}